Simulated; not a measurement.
{"formula": "Li9Ge4", "space_group": "Cmcm", "property": "optical response and colour of a metal", "method": {"name": "r²SCAN", "program": "dft", "known_error": "In our tests on 21 metals, its reflectance near 633 nm missed the measured one by 4 percentage points in the median, but by 19 to 28 in copper, TiN and AuAl₂, and in an earlier test by 38 in VN."}, "notes": ["The spectrum is that of independent particles, without local fields or spin–orbit coupling. The free electrons' damping isn't calculated, but taken as 0.1 eV. The transitions between bands are smeared by 0.1 eV, and their lifetimes, which would smooth peaks and dips, are left out.", "The lowest plasmon is taken as the first energy at which ε₁ rises through zero with an ε₂ under 2, or under 5 if that zero is sharp. The strongest peak of energy loss can lie far higher. Over 8 eV ε₁ often grazes zero, so the plasmon can be many eV wide, and another zero could have counted. Its energy hasn't been tested against measurement.", "The remaining notes are on the crystal's structure and ground state.", "The crystal's structure is within 0.1 Å of space group P6_3/mmc.", "A real form can lie above another if it is made at high pressure or temperature. DFT can also misrank two forms, as r²SCAN puts rutile above anatase, and hcp Co above bcc."], "caution": "The crystal's structure or ground state is in some doubt; see the notes after the results.", "values": {"unscreened_plasma_energy_of_free_electrons_eV": 3.82, "least_unscreened_plasma_energy_over_polarisations_eV": 3.31, "polarisation_of_plasmon_and_onset": "along b", "lowest_plasmon_eV": 13.42, "interband_onset_eV": null, "reflectance_percent": {"450 nm": 28, "550 nm": 27, "633 nm": 36, "650 nm": 39}, "permittivity_at_633_nm": {"ε1": 1.7, "ε2": 7.7}, "dip_in_reflectance": {"wavelength_nm": 530, "reflectance_percent": 26}, "interband_ε2": {"0.5 eV": 29, "0.75 eV": 28, "1 eV": 14, "1.25 eV": 8.9, "1.5 eV": 11, "2 eV": 7.4, "3 eV": 10, "5 eV": 7.4}, "colour_CIELAB": {"L*": 60, "a*": 9, "b*": 0, "C*": 9}, "sunlight_absorbed_by_an_opaque_piece_percent": 53, "daylight_through_a_10_nm_film_percent": 59, "width_of_hyperbolic_range_eV": 0.0, "absorption_of_a_small_sphere_in_water_um2_per_um3": {"400 to 700 nm": 17, "700 to 1350 nm": 13}, "mean_interband_ε2_from_800_to_2500_nm": 17}, "structure": {"cell": {"a": 4.442, "b": 7.685, "c": 23.584}, "sites": [["Li", "4c", 0, 0.1678, 0.25], ["Li", "8f", 0, 0.1674, 0.1312], ["Li", "8f", 0, 0.1671, 0.0164], ["Li", "8f", 0, 0.1662, 0.5937], ["Li", "8f", 0, 0.5011, 0.1751], ["Ge", "8f", 0, 0.1654, 0.6997], ["Ge", "8f", 0, 0.5004, 0.0538]], "relaxed_in": "r²SCAN", "starting_structure": "a measured one from the Crystallography Open Database"}, "ground_state": {"method": "r²SCAN", "program": "dft", "energy_above_hull_meV_per_atom": 11, "magnetic_order": "none"}, "notes_on_the_results": {"notes": ["A reflectance is a flat surface's at normal incidence, and the colour is that of its mirror reflection in daylight. They and ε are means over polarisations. The film is free-standing, and the sunlight is AM1.5G. The sphere is far smaller than the wavelength, and a value for a range is a mean over photon energy. The dip is the lowest clear local minimum from 390 to 750 nm, and its place is only rough.", "The crystal is so anisotropic that the film is calculated from the whole tensor of ε, and not from its mean. The film's value is the daylight that passes through flat grains which are much wider than the wavelength, averaged over all their orientations, for unpolarised light that falls face on. A single crystal 10 nm thick would pass 48 to 72%, depending on its orientation. A film whose grains are far smaller than its thickness would pass 55%, by Bruggeman's effective medium. We haven't tested either model of the grains against a measured film, and grains of a size between them can give a value outside both.", "The free electrons' plasma energy is 3.82 eV (4.1 along a, 4.1 along b and 3.3 along c). The plasmon is given for light polarised along b, where the crystal conducts best. That polarisation's ε₁ first rises through zero at 2.04 eV, but with an ε₂ of 3.5 that is too damped to count as a plasmon. With such a loss a zero counts only if its width is under a fifth of its energy, and this one's width is 0.84 eV. The lowest zero that is sharp, or has little loss, is the plasmon at 13.42 eV.", "Up to 8 eV, the mean ε₂ of the transitions between bands has a local peak of 15 at 4.2 eV. For light polarised along b, the ε₂ of the transitions between bands is already over 1 at 0.3 eV, the lowest energy that is looked at, so no onset is given. A clear window, in which it stays under 1 just above the plasmon, is looked for only where the plasmon lies under 5 eV.", "At 633 nm, by axis, ε is −0.69 + 3.7i along a, −0.74 + 3.7i along b and 6.6 + 16i along c. Depending on the polarisation, it reflects 32% along a, 32% along b and 45% along c, a contrast of 13 points.", "Between 0.5 and 5 eV, a small sphere of it in water absorbs with its most prominent peak at 1.83 eV, where its cross-section for each volume is 31 μm² per μm³ and ε is −2.2 + 4.3i for the polarisation that absorbs most. By 5 eV that cross-section has risen further, to 70. The sphere's plasmon needs ε₁ near −3.5 and a small ε₂.", "From 2.97 eV to 4.38 eV, ε₁ is negative for one polarisation and positive for another, and that is the widest of several such stretches. But to count as hyperbolic it has to be larger in size than ε₂ in both, and no such range is 0.05 eV wide. Within that stretch it comes nearest at 3.92 eV, where ε is 9.6 + 12i along a, 9.7 + 12i along b and −6.2 + 11i along c.", "The remaining notes are on the crystal's structure and ground state.", "The crystal's relaxation moved far from the starting structure.", "Its volume ends 7% smaller than in the measured structure from which it began, which is beyond the usual error.", "The crystal lies 11 meV per atom above another structure of this formula, one built by analogy with a form of Li₉Si₄, in space group C2/m."]}, "run_times": {"this_property": ["r²SCAN single point with independent-particle optics (26 atoms, 144 k-points, 121 empty bands): 31 min on 16 vCPUs (AMD EPYC)."]}}